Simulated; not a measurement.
{"material": "amorphous Ge₂₁Te₄₆S₂₅Se₈", "family": "selector and phase-change alloys", "design": {"base": "Te", "second": "Se", "second_percent": 8, "third": "Ge", "third_percent": 21, "fourth": "S", "fourth_percent": 25}, "nominal_atomic_percent": {"Ge": 21.0, "S": 25.0, "Se": 8.0, "Te": 46.0}, "method": "One cell of this glass, which learned potentials quenched from the melt and DFT then relaxed. One cell's values scatter about the glass's. The melts were cooled under a load, which was chosen to bring six trial glasses near their measured densities. So fast a quench leaves more disorder than a real glass has, and the composition may really crystallise or unmix. VASP then calculated the cells in r²SCAN+rVV10 at one k-point, without spin. A cell counts as relaxed if no force is over 0.15 eV/Å. A learned potential proposes how the ions follow a strain or a field, and directions in which it slides are pinned. That can leave one cell's modulus a fifth too high. The moduli are Voigt's averages, an upper bound. Neighbours are counted within 0.4 Å of the sum of their covalent radii but not across four-membered rings, and their means are over the atoms. The mean bond length averages each kind of bond's median. The formation energy is from the elements' crystals and molecules, whose runs had their own cutoff and k-meshes, with no correction. The electrons' responses are plain r²SCAN's. The spectrum is of independent electrons on a finer mesh, with the empty bands raised by HSE06's shift. Tauc's line is fitted where α is 100,000 to 400,000 per cm. The index is at 1550 nm, from that spectrum alone. The index leaves out the defects' absorption, below the Tauc gap or under 0.25 eV in r²SCAN. A nearly gapless cell's index can be a fifth from the others'.", "check_against_measurements": {"summary": "Against measurements on chalcogenide films and glasses, this method's mean error, and its root-mean-square error in a change, were: density 3% low and 4% (32 cases, and 1 with no value); Young's modulus 14% low and 20% (32 cases); index 7% high and 11% (18 cases); dielectric constant κ 4% high and 24% (8 cases, and 2 with no value); Tauc gap 22% low and 29% (27 cases). Over amorphous materials of all sorts, they were 1% high and 2% for 50 bond lengths, and 1% high and 13% for 53 coordination numbers. Between like materials the Tauc gap did no better than predicting no change. There were too few cases to judge dielectric constant κ. No formation energy or thermal conductivity was compared.", "properties": {"density": {"bar": "met", "least_change_taken_as_resolved": "10%"}, "Young's modulus": {"bar": "missed, with an error in a change of 20%, against a bar of 13% and 44% for predicting no change", "least_change_taken_as_resolved": "22%"}, "refractive index": {"bar": "missed, with an error in a change of 11%, against a bar of 3.5% and 22% for predicting no change", "least_change_taken_as_resolved": "13%"}, "mean bond length": {"bar": "missed, with an error in a change of 2.7% among films, against a bar of 2% and 22% for predicting no change", "least_change_taken_as_resolved": "4%"}, "mean coordination number": {"bar": "missed, with an error in a change of 13% (15% among films), against a bar of 10% and 69% for predicting no change", "least_change_taken_as_resolved": "17%"}}, "failed": {"Tauc gap, between like materials": "an error in a change of 29%, against a bar of 9% and 24% for predicting no change"}}, "atoms_in_the_cell": {"Ge": 21, "S": 25, "Se": 8, "Te": 46}, "density_g_per_cm3": 4.559, "youngs_modulus_gpa": 21.46, "mean_coordination": 2.48, "mean_bond_length_angstrom": 2.495, "formation_energy_ev_per_atom": -0.078, "bulk_modulus_gpa": 14.072, "shear_modulus_gpa": 8.613, "failures": [], "structure_from_the_learned_potential": {"cubic_cell_side_angstrom": 14.81, "positions_angstrom": {"Ge": [[11.364, 8.386, 6.243], [8.146, 10.534, 10.311], [14.047, 9.819, 13.036], [10.904, 8.687, 11.542], [5.381, 5.159, 1.218], [8.075, 5.746, 7.238], [7.745, 14.386, 0.83], [2.565, 9.584, 12.011], [6.853, 12.628, 3.096], [8.949, 7.599, 8.674], [12.059, 12.285, 6.186], [11.364, 9.528, 0.043], [7.738, 13.659, 8.75], [11.262, 10.446, 3.412], [7.017, 4.998, 4.072], [6.356, 0.0, 6.43], [7.749, 13.749, 12.233], [14.281, 12.735, 3.589], [2.06, 13.901, 1.337], [6.951, 2.305, 13.563], [2.92, 2.434, 1.427]], "S": [[9.512, 9.188, 7.208], [7.349, 1.773, 0.888], [13.416, 10.778, 2.924], [13.131, 8.44, 11.556], [10.286, 11.758, 4.923], [7.606, 11.493, 8.382], [13.181, 13.896, 5.107], [7.346, 8.475, 10.02], [11.107, 8.328, 4.018], [10.35, 10.642, 10.61], [8.552, 14.457, 6.811], [8.727, 13.828, 2.754], [4.377, 3.699, 2.6], [8.992, 14.336, 10.47], [0.808, 11.043, 12.057], [8.847, 6.003, 5.161], [3.289, 0.529, 2.526], [12.709, 7.881, 0.816], [12.515, 11.172, 13.896], [7.492, 5.428, 1.818], [5.681, 14.514, 8.553], [5.949, 13.087, 1.065], [10.054, 10.553, 1.522], [9.888, 8.485, 13.529], [9.158, 13.861, 13.969]], "Se": [[1.981, 14.443, 13.855], [14.52, 14.138, 1.721], [10.615, 6.789, 10.161], [6.86, 11.531, 12.06], [5.877, 2.208, 5.822], [7.259, 10.371, 3.556], [5.335, 13.321, 4.866], [5.891, 0.385, 12.525]], "Te": [[1.038, 8.697, 4.376], [1.522, 3.129, 8.481], [5.469, 5.928, 7.141], [13.152, 2.658, 7.223], [0.572, 2.432, 4.354], [13.237, 14.024, 11.891], [7.844, 2.34, 4.183], [2.728, 11.512, 2.179], [0.19, 8.487, 0.269], [3.867, 3.796, 9.984], [4.03, 7.42, 1.359], [1.334, 4.829, 5.522], [0.444, 3.254, 1.671], [11.452, 13.585, 8.314], [3.188, 1.996, 13.682], [3.725, 6.546, 9.987], [14.355, 6.661, 7.985], [8.665, 3.491, 8.376], [14.4, 5.092, 10.497], [3.841, 10.207, 9.83], [5.774, 8.799, 14.44], [2.009, 7.045, 12.262], [5.125, 7.252, 4.651], [0.201, 0.979, 10.692], [12.31, 4.579, 14.171], [10.348, 2.373, 5.738], [13.323, 12.211, 9.834], [7.24, 4.489, 10.568], [12.469, 3.166, 9.826], [2.725, 1.209, 6.797], [9.001, 3.467, 12.467], [2.741, 8.424, 6.556], [2.415, 14.116, 10.502], [13.272, 10.1, 6.921], [11.321, 2.015, 14.431], [1.419, 10.078, 8.492], [0.023, 3.933, 13.35], [11.831, 1.49, 2.281], [5.221, 4.37, 13.543], [1.757, 12.236, 4.683], [1.172, 6.227, 3.08], [1.93, 13.588, 7.844], [5.214, 10.003, 5.202], [3.9, 10.699, 13.959], [12.092, 5.899, 6.697], [10.943, 3.83, 3.475]]}}, "structure_relaxed_by_dft": {"cubic_cell_side_angstrom": 14.759, "positions_angstrom": {"Ge": [[11.237, 8.415, 6.266], [8.08, 10.524, 10.323], [13.982, 9.814, 13.063], [10.829, 8.74, 11.52], [5.411, 5.096, 1.185], [8.006, 5.717, 7.269], [7.773, 14.305, 0.863], [2.529, 9.528, 11.975], [6.827, 12.528, 3.113], [8.857, 7.57, 8.703], [12.008, 12.265, 6.144], [11.252, 9.544, 0.079], [7.721, 13.645, 8.72], [11.14, 10.415, 3.422], [7.018, 4.998, 4.071], [6.411, 0.023, 6.334], [7.755, 13.706, 12.227], [14.171, 12.699, 3.452], [2.037, 13.82, 1.17], [7.041, 2.283, 13.522], [2.977, 2.376, 1.325]], "S": [[9.366, 9.192, 7.226], [7.38, 1.757, 0.909], [13.3, 10.702, 2.906], [13.055, 8.459, 11.553], [10.177, 11.684, 4.985], [7.426, 11.476, 8.419], [13.064, 13.864, 4.975], [7.275, 8.455, 10.077], [11.051, 8.281, 4.036], [10.296, 10.684, 10.545], [8.589, 14.356, 6.764], [8.701, 13.757, 2.821], [4.436, 3.596, 2.545], [9.002, 14.263, 10.449], [0.824, 11.049, 12.121], [8.804, 6.014, 5.205], [3.338, 0.44, 2.372], [12.566, 7.826, 0.781], [12.423, 11.181, 13.881], [7.498, 5.492, 1.819], [5.711, 14.615, 8.469], [5.984, 12.982, 1.047], [9.903, 10.531, 1.554], [9.769, 8.545, 13.487], [9.2, 13.787, 13.953]], "Se": [[1.753, 14.6, 13.697], [14.452, 14.076, 1.565], [10.562, 6.813, 10.18], [6.828, 11.505, 12.098], [5.992, 2.219, 5.618], [7.215, 10.285, 3.6], [5.28, 13.298, 4.831], [5.885, 0.379, 12.547]], "Te": [[0.867, 8.469, 4.382], [1.616, 3.164, 8.508], [5.382, 5.895, 7.171], [13.344, 2.658, 7.158], [0.914, 2.094, 4.445], [13.185, 13.972, 11.85], [8.05, 2.354, 4.113], [2.717, 11.435, 2.087], [0.099, 8.45, 0.333], [3.994, 3.839, 9.913], [3.986, 7.29, 1.381], [0.776, 4.665, 5.434], [0.489, 3.112, 1.663], [11.472, 13.61, 8.264], [3.187, 2.069, 13.5], [3.799, 6.609, 9.937], [14.271, 6.722, 7.997], [8.6, 3.442, 8.371], [14.366, 5.054, 10.479], [3.817, 10.194, 9.792], [5.782, 8.721, 14.517], [1.944, 6.996, 12.158], [5.044, 7.237, 4.67], [0.269, 0.942, 10.67], [12.264, 4.551, 14.308], [10.457, 2.427, 5.712], [13.234, 12.136, 9.839], [7.248, 4.482, 10.577], [12.411, 3.23, 9.681], [2.849, 1.323, 6.791], [9.115, 3.421, 12.462], [2.653, 8.463, 6.511], [2.411, 14.018, 10.321], [13.202, 10.081, 6.925], [11.301, 1.961, 14.304], [1.429, 10.328, 8.42], [0.071, 4.011, 13.52], [11.564, 1.336, 2.234], [5.34, 4.371, 13.425], [1.704, 12.296, 4.543], [1.085, 5.995, 2.985], [2.028, 13.409, 7.638], [5.096, 9.958, 5.239], [3.912, 10.591, 13.915], [11.914, 5.96, 6.828], [11.352, 3.809, 3.499]]}}, "run_times": ["melt and quench on a learned NEP in LAMMPS, and an anneal on PET-MAD-S 1.6, 6 runs (100 atoms): 964 to 1,118 s each on 4 vCPUs (AMD EPYC).", "r²SCAN+rVV10 relaxation in VASP, 6 runs (100 atoms): 718 to 2,105 s each on 16 vCPUs (AMD EPYC, Intel Xeon).", "r²SCAN response to a field in VASP, with no result, 2 runs: 8,545 to 8,739 s each on 16 vCPUs (AMD EPYC).", "r²SCAN+rVV10 elastic constants in VASP, 6 runs (100 atoms): 1,000 to 1,912 s each on 16 vCPUs (AMD EPYC, Intel Xeon).", "HSE06 levels in VASP, 4 runs (100 atoms): 241 to 284 s each on 16 vCPUs (AMD EPYC).", "r²SCAN optical spectrum in VASP, 4 runs (100 atoms): 415 to 858 s each on 16 vCPUs (AMD EPYC, Intel Xeon).", "r²SCAN response to a field in VASP, 2 runs (100 atoms): 1,462 to 1,803 s each on 16 vCPUs (Intel Xeon).", "r²SCAN+rVV10 force constants in VASP, 2 runs (100 atoms): 677 to 791 s each on 16 vCPUs (AMD EPYC)."]}